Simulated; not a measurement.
{"material": "Mg on AlGaN₂(0001)", "family": "contacts to nitride semiconductors", "design": {"semiconductor": "AlGaN2", "face": "(0001)", "contact": "Mg"}, "name": "Mg on AlGaN₂(0001)", "semiconductor": "AlGaN2", "semiconductor_face": "(0001)", "contact": "Mg", "contact_structure": "hcp", "contact_space_group": "P6_3/mmc", "spin": "none, so any magnetic order is left out", "terminating_element": null, "segregated_element": null, "method": "Periodic cells of alternating semiconductor and contact, each with two interfaces and its own orientation of the contact, which takes the strain. The learned potential PET-MAD chose each cell's endings and arrangement. Our DFT code then relaxed all but the semiconductor's middle in r²SCAN (PAW, 480 eV). A barrier joins r²SCAN's Fermi level to the bulk's HSE06 band edges through the electrostatic potential in that middle, with spin–orbit coupling in the valence edge. It is the named face's, and the interface energy is the mean of that face's and the opposite one's. The interface energy is against the bulk semiconductor and the strained contact, whose strain energy is the learned potential's, at the chemical potentials given, which are in the middle of any range that is left free, and against the pure element for any added atoms. That with no reservoir has each cell at the potentials that favour it least, of those that the two crystals allow with the difference between the two mixed elements held as given. A relaxation has settled once its forces are under 0.12 eV/Å and the next step promises under 0.03 eV, or once they are under 0.35 eV/Å and two steps have gained under 0.03 eV.", "check_against_measurements": {"summary": "This method failed its comparison with measurements on such contacts. Against published electron barriers of 13 contacts on GaN and AlN, it was 1.16 eV off (root mean square), though studies of n-type and p-type layers differ by more than that among themselves. Within one study, the difference between two contacts was 1.00 eV off, which is worse than the 0.42 eV of predicting none. AlGaN₂, BN, most compounds and interface energies are unchecked. That comparison came before the search was made to favour stoichiometric faces, and a rerun of most of its cases was still worse than predicting none. The calculated gaps of GaN and AlN are 3.15 and 5.61 eV, against a measured 3.43 (Liu et al., MRS Proceedings) and 6.02 (Physical Review B 82, 075208, 2010). So these values are this method's, and aren't known to be a real contact's.", "properties": {}}, "notes": ["across this face the ordered alloy is a stack of pure planes, and each face is tried with only three of its four endings, so which parent compound's layer the contact meets, and a surplus of up to a plane, needn't be a preference", "on this polar face the barrier is rough, as the potential's slope in the semiconductor's middle is followed in a straight line to the face", "every interface is clean and at 0 K; the search lets the outer 3 to 4 Å of each crystal mix, which for a reactive metal can take up most or all of the contact, as that may be only 11 Å thick", "the search is short and can miss the lowest arrangement, and the barriers have no image lowering or band bending", "the k-mesh is shifted to leave out the zone's centre, so states at a band's very edge aren't sampled; a negative barrier means that the Fermi level lies in the band, and its size is rough", "VASP supplied the band edges' small steps from the k-mesh to the true extrema, and the spin–orbit shift", "the two mixed elements' chemical potentials differ as the energies of formation of AlN and GaN do, or as nearly as the contact allows", "in choosing the cells, any more or less N than a stoichiometric face has was priced at whichever end of the semiconductor's range of chemical potentials favours it least", "AlGaN₂ is an ordered crystal, which stands for the alloy with equal parts", "the search could add or remove outer atoms, so the element that meets the contact needn't be the one that usually ends this face"], "caution": "Some of these results are doubtful; see the notes after them.", "electron_barrier_eV": 0.52, "hole_barrier_eV": 3.67, "hse06_band_gap_eV": 4.18, "interface_energy_J_per_m2": -0.06, "interface_energy_with_no_reservoir_J_per_m2": 0.65, "values_are": "means over the cells", "cells_without_a_result": 0, "barrier_standard_error_eV": 0.4, "barrier_standard_error_is": "from these cells' scatter", "chemical_potentials_against_the_elements_eV": {"Al": -2.6, "Ga": -0.65, "N": -0.65, "Mg": 0.0}, "cells": [{"contact_face": "(0001)", "contact_strains_percent": [-1.1, -1.1], "area_angstrom2": 25.7, "formula": "Al12Ga11Mg18N27", "electron_barrier_eV": 0.11, "hole_barrier_eV": 4.07, "interface_energy_J_per_m2": -0.31, "rough_electron_barrier_at_the_opposite_face_eV": 3.12, "k_mesh": [6, 6, 1], "largest_force_eV_per_angstrom": 0.092, "relaxation_settled": true, "thickest_mixed_layer_angstrom": 1.3, "contact_atoms": 18, "contact_atoms_over_3.6_angstrom_from_the_semiconductors": 9, "structure_from_the_learned_potential": {"lattice_angstrom": [[0.0, 5.448, 0.0], [-4.718, -2.724, 0.0], [1.589, -1.016, 35.492]], "species": ["Mg", "Mg", "Mg", "Mg", "Mg", "N", "N", "N", "Ga", "Ga", "Mg", "N", "N", "N", "Al", "Al", "Al", "N", "N", "N", "Ga", "Ga", "Ga", "N", "N", "N", "Al", "Al", "Al", "N", "N", "N", "Ga", "Ga", "Ga", "N", "N", "N", "Al", "Al", "Al", "N", "N", "N", "Ga", "Ga", "Ga", "Al", "Al", "N", "N", "N", "Al", "Mg", "Mg", "Mg", "N", "N", "N", "Mg", "Mg", "Mg", "Mg", "Mg", "Mg", "Mg", "Mg", "Mg"], "cartesian_positions_angstrom": [[-0.011, 0.089, -14.555], [-1.59, 2.798, -14.539], [-3.151, 0.072, -14.536], [-3.19, -1.763, -11.834], [-1.532, 0.963, -11.834], [-3.016, 0.014, -10.715], [-1.705, 2.737, -10.712], [-0.001, 0.058, -10.682], [-3.218, 1.797, -9.895], [-1.502, 4.521, -9.896], [-0.0, 1.958, -9.817], [-3.157, 1.807, -7.932], [-1.561, 4.532, -7.933], [-0.001, 1.827, -7.814], [0.0, 0.017, -7.326], [-1.57, 2.716, -7.32], [-3.149, -0.01, -7.319], [-3.133, 0.005, -5.422], [-0.001, -0.009, -5.425], [-1.587, 2.729, -5.422], [-4.719, -0.907, -4.781], [-1.572, 4.54, -4.757], [-3.148, 1.816, -4.757], [-4.718, -0.908, -2.798], [-1.573, 4.54, -2.798], [-3.145, 1.816, -2.798], [-3.145, 0.0, -2.226], [0.0, 0.0, -2.226], [-1.573, 2.724, -2.226], [-3.145, 0.0, -0.334], [0.0, 0.0, -0.334], [-1.573, 2.724, -0.334], [-4.718, -0.908, 0.334], [-1.573, 4.54, 0.334], [-3.145, 1.816, 0.334], [-4.718, -0.908, 2.3], [-1.573, 4.54, 2.3], [-3.145, 1.816, 2.3], [-3.145, 0.0, 2.872], [0.0, 0.0, 2.872], [-1.573, 2.724, 2.872], [-3.146, 0.0, 4.788], [-0.001, 0.002, 4.788], [-1.575, 2.724, 4.766], [-4.733, -0.899, 5.418], [-1.572, 4.526, 5.417], [-3.133, 1.825, 5.418], [-3.146, -0.0, 7.888], [-0.002, 5.448, 7.902], [-3.13, 1.825, 7.414], [-1.574, -0.929, 7.412], [-4.738, -0.896, 7.415], [-1.576, 2.725, 8.146], [-3.25, 1.761, 10.635], [-4.626, -0.965, 10.638], [-1.573, -0.793, 10.637], [-1.577, 2.724, 10.006], [-0.001, -0.003, 11.893], [-3.146, -0.003, 11.886], [-1.574, 0.725, 13.068], [-3.299, -1.73, 13.065], [-4.56, 0.997, 13.07], [-4.714, -0.93, 15.722], [-1.565, 4.51, 15.718], [-3.133, 1.793, 15.724], [-1.562, 0.884, 18.324], [-3.135, 3.603, 18.318], [-4.716, 0.88, 18.323]]}, "structure_relaxed_in_r2scan": {"lattice_angstrom": [[0.0, 5.448, 0.0], [-4.718, -2.724, 0.0], [1.616, -1.0, 35.5]], "species": ["Mg", "Mg", "Mg", "Mg", "Mg", "N", "N", "N", "Ga", "Ga", "Mg", "N", "N", "N", "Al", "Al", "Al", "N", "N", "N", "Ga", "Ga", "Ga", "N", "N", "N", "Al", "Al", "Al", "N", "N", "N", "Ga", "Ga", "Ga", "N", "N", "N", "Al", "Al", "Al", "N", "N", "N", "Ga", "Ga", "Ga", "Al", "Al", "N", "N", "N", "Al", "Mg", "Mg", "Mg", "N", "N", "N", "Mg", "Mg", "Mg", "Mg", "Mg", "Mg", "Mg", "Mg", "Mg"], "cartesian_positions_angstrom": [[-0.009, 0.076, -14.57], [-1.593, 2.78, -14.56], [-3.15, 0.064, -14.555], [-3.181, -1.764, -11.834], [-1.531, 0.966, -11.832], [-3.014, 0.012, -10.697], [-1.7, 2.736, -10.692], [0.002, 0.064, -10.662], [-3.217, 1.798, -9.887], [-1.499, 4.522, -9.888], [0.002, 1.957, -9.816], [-3.156, 1.81, -7.915], [-1.561, 4.534, -7.915], [0.001, 1.83, -7.807], [0.0, 0.019, -7.326], [-1.568, 2.718, -7.32], [-3.148, -0.006, -7.32], [-3.132, 0.005, -5.413], [0.0, -0.008, -5.416], [-1.585, 2.729, -5.414], [-4.718, -0.906, -4.789], [-1.57, 4.54, -4.765], [-3.147, 1.817, -4.765], [-4.718, -0.908, -2.798], [-1.573, 4.54, -2.798], [-3.145, 1.816, -2.798], [-3.145, 0.0, -2.226], [0.0, 0.0, -2.226], [-1.573, 2.724, -2.226], [-3.145, 0.0, -0.334], [0.0, 0.0, -0.334], [-1.573, 2.724, -0.334], [-4.718, -0.908, 0.334], [-1.573, 4.54, 0.334], [-3.145, 1.816, 0.334], [-4.718, -0.908, 2.3], [-1.573, 4.54, 2.3], [-3.145, 1.816, 2.3], [-3.145, 0.0, 2.872], [0.0, 0.0, 2.872], [-1.573, 2.724, 2.872], [-3.147, -0.001, 4.769], [-0.002, -0.002, 4.808], [-1.574, 2.723, 4.759], [-4.724, -0.879, 5.422], [-1.598, 4.52, 5.422], [-3.118, 1.803, 5.423], [-3.148, -0.005, 8.095], [-0.003, 5.445, 7.628], [-3.132, 1.814, 7.405], [-1.582, -0.927, 7.403], [-4.732, -0.897, 7.403], [-1.576, 2.721, 8.136], [-3.175, 1.694, 10.7], [-4.608, -0.878, 10.701], [-1.665, -0.83, 10.698], [-1.576, 2.718, 9.968], [-0.002, -0.006, 11.741], [-3.15, -0.005, 11.976], [-1.556, 0.718, 13.112], [-3.31, -1.751, 13.107], [-4.576, 1.011, 13.11], [-4.723, -0.926, 15.76], [-1.562, 4.522, 15.748], [-3.13, 1.803, 15.753], [-1.559, 0.884, 18.326], [-3.132, 3.603, 18.322], [-4.692, 0.891, 18.321]]}}, {"contact_face": "(0001)", "contact_strains_percent": [-1.1, -1.1], "area_angstrom2": 60.0, "formula": "Al28Ga28Mg40N63", "electron_barrier_eV": 0.92, "hole_barrier_eV": 3.26, "interface_energy_J_per_m2": 0.19, "rough_electron_barrier_at_the_opposite_face_eV": 1.3, "k_mesh": [4, 4, 1], "largest_force_eV_per_angstrom": 0.068, "relaxation_settled": true, "thickest_mixed_layer_angstrom": 1.6, "contact_atoms": 40, "contact_atoms_over_3.6_angstrom_from_the_semiconductors": 20, "structure_from_the_learned_potential": {"lattice_angstrom": [[-1.573, 8.172, 0.0], [-6.291, -5.448, 0.0], [-2.698, -4.129, 35.813]], "species": ["Mg", "Mg", "Mg", "Mg", "Mg", "Mg", "Mg", "N", "N", "Mg", "Mg", "Mg", "Mg", "Mg", "N", "N", "N", "N", "N", "N", "N", "Ga", "Ga", "Ga", "Ga", "Ga", "Ga", "Ga", "N", "N", "N", "N", "N", "N", "N", "Al", "Al", "Al", "Al", "Al", "Al", "Al", "N", "N", "N", "N", "N", "N", "N", "Ga", "Ga", "Ga", "Ga", "Ga", "Ga", "Ga", "N", "N", "N", "N", "N", "N", "N", "Al", "Al", "Al", "Al", "Al", "Al", "Al", "N", "N", "N", "N", "N", "N", "N", "Ga", "Ga", "Ga", "Ga", "Ga", "Ga", "Ga", "N", "N", "N", "N", "N", "N", "N", "Al", "Al", "Al", "Al", "Al", "Al", "Al", "N", "N", "N", "N", "N", "N", "N", "Ga", "Ga", "Ga", "Ga", "Ga", "Ga", "Ga", "Al", "Al", "Al", "N", "N", "N", "N", "N", "N", "N", "Al", "Al", "Al", "Al", "Mg", "N", "N", "N", "Mg", "Mg", "Mg", "N", "Mg", "Mg", "Mg", "N", "Mg", "Mg", "Mg", "Mg", "Mg", "Mg", "Mg", "Mg", "Mg", "Mg", "Mg", "Mg", "Mg", "Mg", "Mg", "Mg", "Mg", "Mg", "Mg", "Mg", "Mg"], "cartesian_positions_angstrom": [[-3.74, 0.191, -14.748], [-2.924, 6.22, -14.708], [-6.323, 2.206, -14.738], [-4.398, -2.897, -14.697], [-6.646, -0.849, -14.642], [-3.354, 3.366, -14.628], [-1.051, 1.15, -14.458], [-2.072, 4.729, -13.577], [-2.873, 1.663, -13.573], [-1.995, 3.08, -12.37], [-4.31, 1.144, -12.126], [-1.513, 6.089, -12.055], [-3.161, -1.821, -11.939], [-6.348, 3.608, -11.928], [-4.642, -2.792, -10.648], [-3.232, -0.038, -10.636], [-4.733, 2.684, -10.638], [-3.138, 5.538, -10.622], [-7.795, 2.713, -10.625], [-6.339, 0.031, -10.595], [-1.59, 2.742, -10.445], [-4.81, -0.943, -9.89], [-1.558, -0.814, -9.883], [-6.297, -3.618, -9.886], [-4.629, 4.503, -9.851], [-3.135, 1.793, -9.818], [-1.585, 4.553, -9.8], [-6.279, 1.79, -9.784], [-4.737, -0.924, -7.931], [-1.573, -0.884, -7.927], [-4.697, 4.53, -7.914], [-6.282, -3.633, -7.925], [-3.156, 1.804, -7.891], [-1.58, 4.553, -7.874], [-6.284, 1.815, -7.864], [-4.714, -2.734, -7.331], [-3.16, -0.013, -7.323], [-1.569, 2.72, -7.32], [-3.145, 5.469, -7.312], [-0.001, 0.01, -7.31], [-6.289, -0.006, -7.294], [-4.713, 2.724, -7.291], [-4.716, -2.726, -5.445], [-6.289, -0.002, -5.42], [-3.152, -0.005, -5.44], [-4.717, 2.728, -5.419], [-0.003, 0.003, -5.431], [-1.573, 2.722, -5.437], [-3.149, 5.457, -5.433], [-6.289, -3.629, -4.756], [-1.577, 4.54, -4.756], [-4.718, -0.913, -4.753], [-6.293, 1.818, -4.752], [-1.576, -0.903, -4.753], [-3.144, 1.812, -4.755], [-4.718, 4.545, -4.753], [-6.291, -3.632, -2.798], [-1.573, 4.54, -2.798], [-4.718, -0.908, -2.798], [-6.291, 1.816, -2.798], [-1.573, -0.908, -2.798], [-3.145, 1.816, -2.798], [-4.718, 4.54, -2.798], [-4.718, -2.724, -2.226], [-6.291, 0.0, -2.226], [-3.145, 0.0, -2.226], [-4.718, 2.724, -2.226], [0.0, 0.0, -2.226], [-1.573, 2.724, -2.226], [-3.145, 5.448, -2.226], [-4.718, -2.724, -0.334], [-6.291, 0.0, -0.334], [-3.145, 0.0, -0.334], [-4.718, 2.724, -0.334], [0.0, 0.0, -0.334], [-1.573, 2.724, -0.334], [-3.145, 5.448, -0.334], [-6.291, -3.632, 0.334], [-1.573, 4.54, 0.334], [-4.718, -0.908, 0.334], [-6.291, 1.816, 0.334], [-1.573, -0.908, 0.334], [-3.145, 1.816, 0.334], [-4.718, 4.54, 0.334], [-6.291, -3.632, 2.3], [-1.573, 4.54, 2.3], [-4.718, -0.908, 2.3], [-6.291, 1.816, 2.3], [-1.573, -0.908, 2.3], [-3.145, 1.816, 2.3], [-4.718, 4.54, 2.3], [-4.718, -2.724, 2.872], [-6.291, 0.0, 2.872], [-3.145, 0.0, 2.872], [-4.718, 2.724, 2.872], [0.0, 0.0, 2.872], [-1.573, 2.724, 2.872], [-3.145, 5.448, 2.872], [-4.715, -2.744, 4.764], [-6.311, 0.039, 4.764], [-3.152, 0.002, 4.923], [-4.734, 2.732, 4.783], [0.029, -0.0, 4.769], [-1.55, 2.733, 4.771], [-3.165, 5.417, 4.756], [-6.276, -3.645, 5.436], [-1.572, 4.558, 5.393], [-4.821, -0.954, 5.377], [-6.281, 1.833, 5.512], [-1.493, -0.961, 5.351], [-3.145, 1.905, 5.375], [-4.731, 4.533, 5.471], [-3.162, -0.034, 7.23], [-1.517, 2.781, 7.872], [-3.148, 5.421, 7.948], [-1.58, -0.955, 7.342], [-6.267, -3.604, 7.389], [-4.703, 4.491, 7.445], [-3.101, 1.799, 7.459], [-1.581, 4.562, 7.341], [-6.316, 1.857, 7.491], [-4.76, -0.905, 7.363], [-0.099, 0.046, 8.039], [-4.681, -2.702, 8.054], [-4.694, 2.674, 8.153], [-6.328, 0.016, 8.052], [-2.644, 1.497, 10.056], [-0.45, 0.16, 9.853], [-4.55, -2.606, 9.867], [-4.524, 2.471, 10.035], [-6.527, 1.901, 10.367], [-1.698, 4.413, 10.502], [-4.795, -0.761, 10.558], [-6.453, 0.001, 9.858], [-4.643, 4.439, 10.504], [-1.706, -1.157, 10.706], [-6.182, -3.487, 10.57], [-3.157, 0.098, 11.693], [-4.188, 1.945, 12.178], [-6.924, 0.89, 13.342], [-4.105, -1.014, 13.32], [-1.548, 0.36, 13.156], [-3.371, 4.994, 13.304], [-0.8, 3.264, 13.314], [-6.319, 3.949, 13.36], [-2.329, 6.573, 15.861], [-5.622, 2.256, 15.846], [-0.252, 1.481, 15.872], [-2.708, 3.401, 15.826], [-3.628, -2.794, 15.888], [-6.085, -0.811, 15.876], [-3.169, 0.347, 15.924], [-1.369, 0.088, 18.496], [-6.295, 3.935, 18.504], [-0.923, 3.189, 18.468], [-3.428, 5.15, 18.498], [-4.283, -1.098, 18.498], [-6.799, 0.824, 18.49], [-3.845, 2.03, 18.448]]}, "structure_relaxed_in_r2scan": {"lattice_angstrom": [[-1.573, 8.172, 0.0], [-6.291, -5.448, 0.0], [-2.762, -4.093, 35.842]], "species": ["Mg", "Mg", "Mg", "Mg", "Mg", "Mg", "Mg", "N", "N", "Mg", "Mg", "Mg", "Mg", "Mg", "N", "N", "N", "N", "N", "N", "N", "Ga", "Ga", "Ga", "Ga", "Ga", "Ga", "Ga", "N", "N", "N", "N", "N", "N", "N", "Al", "Al", "Al", "Al", "Al", "Al", "Al", "N", "N", "N", "N", "N", "N", "N", "Ga", "Ga", "Ga", "Ga", "Ga", "Ga", "Ga", "N", "N", "N", "N", "N", "N", "N", "Al", "Al", "Al", "Al", "Al", "Al", "Al", "N", "N", "N", "N", "N", "N", "N", "Ga", "Ga", "Ga", "Ga", "Ga", "Ga", "Ga", "N", "N", "N", "N", "N", "N", "N", "Al", "Al", "Al", "Al", "Al", "Al", "Al", "N", "N", "N", "N", "N", "N", "N", "Ga", "Ga", "Ga", "Ga", "Ga", "Ga", "Ga", "Al", "Al", "Al", "N", "N", "N", "N", "N", "N", "N", "Al", "Al", "Al", "Al", "Mg", "N", "N", "N", "Mg", "Mg", "Mg", "N", "Mg", "Mg", "Mg", "N", "Mg", "Mg", "Mg", "Mg", "Mg", "Mg", "Mg", "Mg", "Mg", "Mg", "Mg", "Mg", "Mg", "Mg", "Mg", "Mg", "Mg", "Mg", "Mg", "Mg", "Mg"], "cartesian_positions_angstrom": [[-3.687, 0.146, -14.75], [-2.833, 6.159, -14.712], [-6.281, 2.158, -14.709], [-4.326, -2.93, -14.73], [-6.587, -0.921, -14.657], [-3.286, 3.325, -14.616], [-1.021, 1.086, -14.504], [-1.99, 4.659, -13.547], [-2.819, 1.612, -13.562], [-1.835, 2.981, -12.406], [-4.303, 1.189, -12.173], [-1.45, 6.029, -12.099], [-3.156, -1.831, -11.978], [-6.396, 3.61, -11.986], [-4.641, -2.789, -10.615], [-3.233, -0.034, -10.618], [-4.73, 2.68, -10.602], [-3.139, 5.543, -10.596], [-7.791, 2.732, -10.571], [-6.35, 0.024, -10.542], [-1.584, 2.738, -10.424], [-4.807, -0.942, -9.898], [-1.558, -0.812, -9.895], [-6.287, -3.612, -9.871], [-4.635, 4.501, -9.862], [-3.137, 1.79, -9.833], [-1.604, 4.553, -9.808], [-6.28, 1.795, -9.786], [-4.737, -0.921, -7.913], [-1.576, -0.883, -7.911], [-4.7, 4.532, -7.899], [-6.283, -3.628, -7.895], [-3.157, 1.805, -7.881], [-1.586, 4.553, -7.859], [-6.286, 1.818, -7.843], [-4.713, -2.73, -7.332], [-3.161, -0.01, -7.329], [-1.573, 2.723, -7.324], [-3.149, 5.471, -7.318], [-0.004, 0.011, -7.315], [-6.293, -0.006, -7.304], [-4.713, 2.725, -7.298], [-4.715, -2.726, -5.431], [-6.291, -0.003, -5.412], [-3.152, -0.003, -5.43], [-4.716, 2.728, -5.41], [-0.004, 0.003, -5.419], [-1.574, 2.723, -5.425], [-3.149, 5.458, -5.422], [-6.29, -3.629, -4.764], [-1.578, 4.54, -4.764], [-4.719, -0.912, -4.76], [-6.293, 1.817, -4.761], [-1.577, -0.902, -4.76], [-3.145, 1.812, -4.762], [-4.718, 4.544, -4.759], [-6.291, -3.632, -2.798], [-1.573, 4.54, -2.798], [-4.718, -0.908, -2.798], [-6.291, 1.816, -2.798], [-1.573, -0.908, -2.798], [-3.145, 1.816, -2.798], [-4.718, 4.54, -2.798], [-4.718, -2.724, -2.226], [-6.291, 0.0, -2.226], [-3.145, 0.0, -2.226], [-4.718, 2.724, -2.226], [0.0, 0.0, -2.226], [-1.573, 2.724, -2.226], [-3.145, 5.448, -2.226], [-4.718, -2.724, -0.334], [-6.291, 0.0, -0.334], [-3.145, 0.0, -0.334], [-4.718, 2.724, -0.334], [0.0, 0.0, -0.334], [-1.573, 2.724, -0.334], [-3.145, 5.448, -0.334], [-6.291, -3.632, 0.334], [-1.573, 4.54, 0.334], [-4.718, -0.908, 0.334], [-6.291, 1.816, 0.334], [-1.573, -0.908, 0.334], [-3.145, 1.816, 0.334], [-4.718, 4.54, 0.334], [-6.291, -3.632, 2.3], [-1.573, 4.54, 2.3], [-4.718, -0.908, 2.3], [-6.291, 1.816, 2.3], [-1.573, -0.908, 2.3], [-3.145, 1.816, 2.3], [-4.718, 4.54, 2.3], [-4.718, -2.724, 2.872], [-6.291, 0.0, 2.872], [-3.145, 0.0, 2.872], [-4.718, 2.724, 2.872], [0.0, 0.0, 2.872], [-1.573, 2.724, 2.872], [-3.145, 5.448, 2.872], [-4.712, -2.74, 4.757], [-6.308, 0.031, 4.758], [-3.147, 0.002, 4.835], [-4.728, 2.728, 4.77], [0.02, 0.003, 4.76], [-1.556, 2.731, 4.758], [-3.158, 5.421, 4.747], [-6.282, -3.635, 5.451], [-1.574, 4.551, 5.426], [-4.789, -0.938, 5.384], [-6.285, 1.834, 5.508], [-1.516, -0.952, 5.366], [-3.141, 1.879, 5.396], [-4.722, 4.53, 5.481], [-3.154, -0.031, 7.384], [-1.521, 2.778, 7.972], [-3.145, 5.427, 8.016], [-1.576, -0.948, 7.332], [-6.272, -3.601, 7.387], [-4.702, 4.5, 7.433], [-3.114, 1.805, 7.415], [-1.578, 4.562, 7.358], [-6.312, 1.858, 7.469], [-4.751, -0.9, 7.351], [-0.088, 0.048, 8.046], [-4.683, -2.708, 8.054], [-4.694, 2.682, 8.144], [-6.322, 0.021, 8.055], [-2.667, 1.549, 10.182], [-0.42, 0.134, 9.856], [-4.563, -2.609, 9.859], [-4.53, 2.495, 10.016], [-6.505, 1.898, 10.377], [-1.675, 4.437, 10.507], [-4.795, -0.78, 10.606], [-6.421, 0.003, 9.852], [-4.64, 4.457, 10.507], [-1.672, -1.144, 10.776], [-6.188, -3.498, 10.565], [-3.179, 0.124, 11.738], [-4.229, 1.978, 12.258], [-6.952, 0.892, 13.357], [-4.117, -1.003, 13.362], [-1.576, 0.365, 13.213], [-3.382, 5.001, 13.332], [-0.818, 3.264, 13.332], [-6.333, 3.961, 13.371], [-2.329, 6.581, 15.886], [-5.626, 2.246, 15.872], [-0.257, 1.465, 15.913], [-2.71, 3.408, 15.861], [-3.631, -2.797, 15.926], [-6.084, -0.813, 15.896], [-3.17, 0.341, 15.966], [-1.325, 0.081, 18.526], [-6.279, 3.909, 18.526], [-0.877, 3.186, 18.462], [-3.403, 5.122, 18.488], [-4.252, -1.135, 18.549], [-6.757, 0.786, 18.506], [-3.819, 2.004, 18.451]]}}], "notes_on_the_results": {"notes": ["in cells 1 and 2 the two interfaces together hold much more N than the semiconductor's formula gives, as the search could add and remove atoms; a real contact with less N to draw on could have another barrier", "at electron barriers under 0.21 eV the Fermi level is inside r²SCAN's own conduction band, whose electrons may hold the barrier up", "in 1 of its 2 cells the two crystals have mixed, so the interface isn't abrupt: the barrier there is that of the mixed layer found, and not of the contact's own crystal and face, and the interface energy includes the heat of that reaction, as far as this thin cell and short search let it go", "the search could add or remove atoms at the chemical potentials given, as if from a reservoir, and the interface energy includes what that gained; had the two crystals been their only source, with pure elements left over or the alloy's proportions shifted, the same cells would give 0.65 J/m², or less if those elements reacted in turn"]}, "run_times": ["structure search with the learned potential PET-MAD, 2 runs (68 to 159 atoms): 484 to 737 s each on 16 vCPUs (AMD EPYC).", "r²SCAN relaxation in our DFT code, 2 runs (68 to 159 atoms): 94 to 162 s each on 16 vCPUs (AMD EPYC, Intel Xeon).", "r²SCAN single point in our DFT code (68 atoms): 108 s on 16 vCPUs (AMD EPYC).", "r²SCAN single point in our DFT code (159 atoms): 174 s on 16 vCPUs (Intel Xeon)."]}